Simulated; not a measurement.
{"material": "Im-3m Cr(110) on I-42d ZnSnP₂(110)", "family": "metals on semiconductors and insulators", "design": {"substrate": "ZnSnP2", "film": "Cr", "fit": 1}, "method": "One abrupt interface between two stoichiometric slabs in vacuum, at 0 K, with the film strained to the substrate. Indices are on the axes of each space group's standard setting. Each crystal was relaxed beforehand in r²SCAN+rVV10 in VASP. The learned potential PET-MAD ranked its faces and endings, and with D3 chose the arrangement, and but for magnetic metals and some other magnets set the film's thinning and inner displacements and each slab's far face, which DFT holds as they are. r²SCAN+rVV10 in our DFT code (PAW, 480 eV, dipole correction) relaxed up to 6 Å on each side of the interface, and the same atoms of each slab alone, for up to three pairs of endings. The values are those of the pair with the highest work of separation less the cost of its two cuts, which is the potential's less what the bare slabs gain in DFT. Band edges are those of the unstrained bulk crystals in HSE06, plus any spin–orbit shift from r²SCAN in VASP, lined up by the atoms' potentials in each slab's middle, and followed to the interface along any field there.", "check_against_measurements": {"summary": "The barriers were compared with published measurements on 249 pairs, whatever face was measured and with a pair's two barriers related by its measured gap, and were 0.45 eV off for electrons and 0.53 for holes (root mean square), with the largest misses on wide gaps. Their differences between two substrates under one metal beat predicting none, though for electrons only narrowly without the gaps of over 5 eV, but those between two metals on one substrate didn't: they were 0.44 eV off against 0.38, though 70% of those measured at 0.2 eV or more had the right sign. The works were compared with those of 62 pairs, mostly from liquid drops on ceramics or glass and then raised by 28% (the median by which the solid metals' calculated surface energies exceed their liquids' measured surface tensions), and were 0.76 J/m² too high on average, most of all on nitrides, SiC and diamond, and their differences were worse than predicting none (1.04 against 0.54 J/m²). The dipole is unchecked. Where two metals' barriers were calculated to differ by 0.65 eV or more, the measured difference was typically a third of that, so a ranking of metals is the calculation's, and may not hold in real contacts. The 25 electron barriers that were calculated at 0.6 eV or less, with 1.5 eV or more for holes, were 0.5 eV too low on average. About a fifth of the library was added after this comparison: most of its magnets, ordered alloys and semimetals, every crystal of over 24 atoms, and those with Pr, Nd or a noble gas. Eleven electron barriers with those metals, seven of them Cr's, were then 0.77 eV off, or 0.43 without Cr on BN, which was 2.2 eV too low. Three more were stopped unfinished.", "properties": {"electron barrier": {"bar": "missed, with an error in a change of substrate of 0.63 eV, against a bar of 0.40 and 1.31 for predicting no change", "least_change_taken_as_resolved": "0.65 eV"}, "hole barrier": {"bar": "missed, with an error in a change of substrate of 0.80 eV, against a bar of 0.40 and 1.71 for predicting no change", "least_change_taken_as_resolved": "0.8 eV"}}, "failed": {"a barrier's change between two metals on one substrate": "an error of 0.44 eV, against a bar of 0.40 and 0.38 for predicting no change", "work of separation": "an error in a change of 1.04 J/m², against a bar of 0.45 and 0.54 for predicting no change"}}, "known_limit": "Against measurements of liquid metals on crystals with a gap, this method's works of separation did worse than predicting no change. They are those of ideal, clean faces, and can be many times the measured ones, above all on diamond, SiC and nitrides. Our DFT code often warns that a k-mesh, which is shifted off Γ, lacks the crystal's symmetry. For 107 bulk crystals with that warning, the HSE06 gaps were within 0.1 eV of VASP's. Its effect on the slabs is untested.", "warnings": ["r²SCAN makes chromium's moments several times too large, and its real order is a spin-density wave, so these values needn't be real chromium's.", "Chromium's calculated lattice constant is 2.3% over the measured one, so the strains aren't real chromium's.", "Nothing tests how far the two crystals would react in time, or whether this interface could be grown. Other faces, endings or oxygen contents can give very different values."], "substrate": {"formula": "ZnSnP2", "space_group": "I-42d", "lattice_lengths_A": [5.631, 5.631, 11.285], "face": "(110)", "cells_in_the_ending": 1, "outer_planes_before_relaxing": "ZnSnP₂, ZnSnP₂ at 2.1 Å", "on_the_relaxed_bare_face": "each element's outermost atom lies at a depth of 0.0 Å for P, 0.7 Å for Sn and 0.7 Å for Zn", "hse06_gap_eV": 1.72, "r2scan_rvv10_gap_without_spin_orbit_coupling_eV": 1.29, "spin_orbit_coupling_included": true, "bare_ionisation_energy_eV": 5.61, "bare_electron_affinity_eV": 3.9}, "film": {"formula": "Cr", "space_group": "Im-3m", "lattice_lengths_A": [2.951, 2.951, 2.951], "face": "(110)", "cells_in_the_ending": 1, "outer_planes_before_relaxing": "Cr₂, Cr₂ at 2.1 Å", "space_group_note": "The group is that without the spins. The cell was relaxed in a magnetic order of lower symmetry.", "note": "The lattice lengths are the unstrained crystal's, and the bare levels the strained film's.", "bare_work_function_eV": 5.15}, "fit": "4 cells of Cr(110) on 1 of ZnSnP₂(110), with [1-1-2] along [1-11], in 44.9 Å² and 96 atoms; the film is strained by −4.4% and −4.6% in the plane and +4.9% along its normal", "values": {"electron_barrier_eV": 0.49, "hole_barrier_eV": 1.23, "work_of_separation_J_per_m2": 3.03, "shortest_distance_across_A": 2.34, "interface_dipole_eV": 0.77}, "standard_errors": {}, "definitions": {"electron_barrier_eV": "The substrate's conduction edge less the Fermi level.", "hole_barrier_eV": "The Fermi level less the substrate's valence edge.", "work_of_separation_J_per_m2": "The energy to part the interface into two relaxed slabs, with the film still strained.", "shortest_distance_across_A": "The shortest distance between an atom of the substrate and one of the film.", "interface_dipole_eV": "How far joining raises the film's levels against the substrate's, from where a common vacuum level puts them."}, "search": ["the learned potential PET-MAD, with D3's dispersion, relaxed 32 placings, and has a work of separation of 3.32 J/m² for this one", "ZnSnP₂ ends, before relaxing and in one cell of its face, in ZnSnP₂, ZnSnP₂ at 2.1 Å", "Cr ends, before relaxing and in one cell of its face, in Cr₂, Cr₂ at 2.1 Å", "the potential has no spin, and was given V in place of Cr", "in the search, magnetic Cr kept its bulk's structure throughout"], "other_endings": [], "bonding": "shortest distance across 2.34 Å (Cr–P, the film's atom first); contacts within 1.17 times their covalent radii and 0.7 Å of both atoms' shortest: Cr–P 17.8 per nm² at 2.34–2.74 Å, Cr–Zn 8.9 per nm² at 2.57–2.92 Å, Cr–Sn 8.9 per nm² at 2.57–2.97 Å", "magnetism": ["bulk Cr is antiferromagnetic, with 2.7 µB on Cr, which came lowest from 3 collinear starts in VASP's r²SCAN before it was relaxed, by 293 meV for each magnetic atom; longer and non-collinear orders weren't tried, and the real crystal's may differ", "in our DFT code's spheres, which differ from VASP's, its magnetic atoms nearest the interface have 2.2 to 2.5 µB on Cr, against 2.6 µB on Cr at the bare face; inside the slab they have 2.1 to 2.2 µB on Cr", "Cr's cells are counted as magnetic ones, and its slab's moments needn't cancel", "with spins started as in the bulk, the joined cell has 0.5 µB, and its parts 0.0"], "moments_of_the_structures_atoms_bohr_magnetons": [0.0, -0.0, 0.0, 0.0, -0.0, 0.0, 0.0, 0.0, 0.0, 0.0, -0.0, 0.0, 0.0, 0.0, 0.0, -0.0, 0.0, -0.0, -0.0, 0.0, -0.0, 0.0, 0.0, 0.0, 0.0, -0.0, -0.0, 0.0, -0.0, 0.0, 0.0, -0.0, 0.01, -0.0, -0.0, 0.0, -0.01, 0.0, 0.0, -0.0, 0.01, -0.0, -0.03, 0.0, 0.03, 0.01, -0.01, 0.02, 2.72, -2.72, 2.29, -2.28, 2.15, -2.15, 2.07, -2.06, 2.1, -2.08, 2.48, -2.19, 2.72, -2.72, 2.29, -2.29, 2.15, -2.15, 2.04, -2.05, 2.03, -2.06, 2.21, -2.25, 2.72, -2.72, 2.29, -2.29, 2.14, -2.14, 2.04, -2.04, 2.03, -2.04, 2.36, -2.29, 2.72, -2.72, 2.29, -2.28, 2.15, -2.15, 2.08, -2.06, 2.1, -2.04, 2.28, -2.23], "structure": {"cell_A": [[6.906, 0.0, 0.0], [-2.315, 6.506, 0.0], [0.0, 0.0, 50.4]], "symbols": "P Zn Sn P P Zn Sn P P Zn Sn P P Zn Sn P P Zn Sn P P Zn Sn P P Zn Sn P P Zn Sn P P Zn Sn P P Zn Sn P P Zn Sn P P Zn Sn P Cr Cr Cr Cr Cr Cr Cr Cr Cr Cr Cr Cr Cr Cr Cr Cr Cr Cr Cr Cr Cr Cr Cr Cr Cr Cr Cr Cr Cr Cr Cr Cr Cr Cr Cr Cr Cr Cr Cr Cr Cr Cr Cr Cr Cr Cr Cr Cr", "substrate_atoms": 48, "positions_from_the_learned_potential_A": [[5.89, 0.79, 7.64], [-0.83, 3.08, 8.23], [1.4, 6.22, 8.2], [1.23, 3.89, 7.57], [4.52, 3.98, 9.72], [2.24, 3.29, 9.67], [-2.28, 6.5, 9.78], [2.36, 0.92, 9.89], [1.2, 4.12, 11.68], [1.15, 6.5, 11.81], [5.74, 3.24, 11.8], [5.72, 0.73, 11.88], [2.25, 0.74, 13.69], [0.0, 0.0, 13.78], [2.3, 3.25, 13.78], [4.65, 4.14, 13.87], [5.8, 0.88, 15.69], [-1.16, 3.25, 15.77], [3.45, 0.0, 15.77], [1.09, 4.0, 15.86], [4.55, 4.0, 17.68], [2.3, 3.25, 17.76], [0.0, 0.0, 17.76], [2.35, 0.88, 17.85], [1.19, 4.14, 19.67], [3.45, 0.0, 19.75], [-1.16, 3.25, 19.75], [5.7, 0.74, 19.84], [2.25, 0.74, 21.66], [0.0, 0.0, 21.74], [2.3, 3.25, 21.74], [4.65, 4.14, 21.83], [5.8, 0.88, 23.65], [-1.16, 3.25, 23.74], [3.45, 0.0, 23.74], [1.09, 4.0, 23.82], [4.54, 4.0, 25.65], [2.32, 3.22, 25.65], [0.0, 0.01, 25.72], [2.36, 0.88, 25.85], [1.18, 4.17, 27.47], [3.44, 0.02, 27.79], [-1.15, 3.28, 27.73], [5.73, 0.74, 27.84], [2.46, 0.67, 29.91], [0.04, 0.1, 29.7], [2.12, 3.38, 29.6], [4.81, 4.08, 29.97], [0.05, 2.46, 42.83], [4.65, 1.65, 42.83], [5.81, 0.83, 40.64], [-1.11, 3.27, 40.64], [0.05, 2.46, 38.45], [4.65, 1.65, 38.45], [5.81, 0.83, 36.26], [-1.11, 3.27, 36.26], [0.05, 2.46, 34.07], [4.65, 1.65, 34.07], [5.81, 0.83, 31.88], [-1.11, 3.27, 31.88], [2.35, 0.83, 42.83], [0.05, 0.02, 42.83], [-1.11, 5.71, 40.64], [1.2, 1.65, 40.64], [2.35, 0.83, 38.45], [0.05, 0.02, 38.45], [-1.11, 5.71, 36.26], [1.2, 1.65, 36.26], [2.35, 0.83, 34.07], [0.05, 0.02, 34.07], [-1.11, 5.71, 31.88], [1.2, 1.65, 31.88], [4.65, 4.09, 42.83], [2.35, 3.27, 42.83], [3.5, 2.46, 40.64], [3.5, 4.9, 40.64], [4.65, 4.09, 38.45], [2.35, 3.27, 38.45], [3.5, 2.46, 36.26], [3.5, 4.9, 36.26], [4.65, 4.09, 34.07], [2.35, 3.27, 34.07], [3.5, 2.46, 31.88], [3.5, 4.9, 31.88], [2.34, 5.71, 42.83], [0.04, 4.9, 42.83], [1.2, 4.09, 40.64], [3.51, 0.02, 40.64], [2.34, 5.71, 38.45], [0.04, 4.9, 38.45], [1.2, 4.09, 36.26], [3.51, 0.02, 36.26], [2.34, 5.71, 34.07], [0.04, 4.9, 34.07], [1.2, 4.09, 31.88], [3.51, 0.02, 31.88]], "relaxed_positions_A": [[5.89, 0.79, 7.64], [-0.83, 3.08, 8.23], [1.4, 6.22, 8.2], [1.23, 3.89, 7.57], [4.52, 3.98, 9.72], [2.24, 3.29, 9.67], [-2.28, 6.5, 9.78], [2.36, 0.92, 9.89], [1.2, 4.12, 11.68], [1.15, 6.5, 11.81], [5.74, 3.24, 11.8], [5.72, 0.73, 11.88], [2.25, 0.74, 13.69], [0.0, 0.0, 13.78], [2.3, 3.25, 13.78], [4.65, 4.14, 13.87], [5.8, 0.88, 15.69], [-1.16, 3.25, 15.77], [3.45, 0.0, 15.77], [1.09, 4.0, 15.86], [4.55, 4.0, 17.68], [2.3, 3.25, 17.76], [0.0, 0.0, 17.76], [2.35, 0.88, 17.85], [1.19, 4.14, 19.67], [3.45, 0.0, 19.75], [-1.16, 3.25, 19.75], [5.7, 0.74, 19.84], [2.25, 0.74, 21.66], [0.0, 0.0, 21.74], [2.3, 3.25, 21.74], [4.65, 4.14, 21.83], [5.8, 0.88, 23.65], [-1.16, 3.25, 23.74], [3.45, 0.0, 23.74], [1.09, 4.0, 23.82], [4.55, 4.0, 25.66], [2.31, 3.24, 25.69], [-0.01, 0.01, 25.75], [2.35, 0.89, 25.85], [1.19, 4.19, 27.55], [3.41, 0.05, 27.82], [-1.15, 3.27, 27.77], [5.7, 0.74, 27.85], [2.49, 0.68, 29.98], [-0.07, 0.16, 29.78], [2.06, 3.46, 29.74], [4.81, 4.05, 30.03], [0.06, 2.45, 42.62], [4.66, 1.64, 42.62], [5.81, 0.82, 40.43], [-1.1, 3.26, 40.43], [0.06, 2.45, 38.24], [4.66, 1.64, 38.24], [5.82, 0.82, 36.15], [-1.1, 3.27, 36.15], [0.06, 2.45, 34.07], [4.66, 1.64, 34.05], [5.82, 0.83, 32.04], [-1.07, 3.25, 31.97], [2.36, 0.82, 42.62], [0.06, 0.01, 42.62], [-1.1, 5.7, 40.43], [1.21, 1.64, 40.43], [2.36, 0.82, 38.24], [0.06, 0.01, 38.24], [-1.1, 5.71, 36.13], [1.21, 1.63, 36.14], [2.36, 0.82, 33.99], [0.07, 0.01, 34.02], [-1.06, 5.67, 31.78], [1.18, 1.63, 31.84], [4.66, 4.08, 42.62], [2.36, 3.26, 42.62], [3.51, 2.45, 40.43], [3.5, 4.89, 40.43], [4.66, 4.08, 38.24], [2.36, 3.26, 38.24], [3.51, 2.45, 36.13], [3.51, 4.89, 36.14], [4.66, 4.08, 34.0], [2.37, 3.25, 34.02], [3.56, 2.42, 31.82], [3.48, 4.93, 31.89], [2.35, 5.7, 42.62], [0.05, 4.89, 42.62], [1.2, 4.08, 40.43], [3.51, 0.01, 40.43], [2.35, 5.7, 38.24], [0.05, 4.89, 38.24], [1.21, 4.08, 36.15], [3.51, 0.01, 36.15], [2.36, 5.7, 34.07], [0.05, 4.89, 34.06], [1.19, 4.08, 32.09], [3.54, -0.01, 31.96]], "largest_force_eV_per_A": 0.052}, "run_times": ["structure search with the learned potential PET-MAD and D3 (96 atoms): 141 s on 16 vCPUs (Intel Xeon).", "r²SCAN+rVV10 potentials and edges of a bulk crystal in our DFT code (8 atoms): 7 s on 16 vCPUs (AMD EPYC).", "HSE06 band edges of a bulk crystal in our DFT code (8 atoms): 9 s on 16 vCPUs (AMD EPYC).", "r²SCAN+rVV10 relaxation of a slab in our DFT code, 3 runs (48 to 96 atoms): 102 to 1,408 s each on 16 vCPUs (Intel Xeon).", "r²SCAN+rVV10 single point of a slab in our DFT code (96 atoms): 286 s on 60 vCPUs (AMD EPYC).", "r²SCAN+rVV10 single point of a slab in our DFT code, 2 runs (48 atoms): 116 to 160 s each on 16 vCPUs (Intel Xeon)."]}